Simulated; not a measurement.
{"material": "ErSi on α-Ga₂O₃(0001)", "family": "contacts to zinc oxide and gallium oxide", "design": {"semiconductor": "alpha-Ga2O3", "face": "(0001)", "contact": "ErSi"}, "name": "ErSi on α-Ga₂O₃(0001)", "semiconductor": "alpha-Ga2O3", "semiconductor_face": "(0001)", "contact": "ErSi", "contact_structure": "CrB type", "contact_space_group": "Cmcm", "spin": "none, so any magnetic order is left out", "terminating_element": null, "segregated_element": null, "method": "Periodic cells of alternating semiconductor and contact, each with two interfaces and its own orientation of the contact, which takes the strain. The learned potential PET-MAD chose each cell's endings and arrangement. Our DFT code then relaxed all but the semiconductor's middle in r²SCAN (PAW, 480 eV). A barrier joins r²SCAN's Fermi level to the bulk's HSE06 band edges through the electrostatic potential in that middle, with spin–orbit coupling in the valence edge. It and the interface energy are means of the cell's two interfaces. The interface energy is against the bulk semiconductor and the strained contact, whose strain energy is the learned potential's, at the chemical potentials given, which are in the middle of any range that is left free, and against the pure element for any added atoms. That with no reservoir has each cell at the potentials that favour it least, of those that the two crystals allow. A relaxation has settled once its forces are under 0.12 eV/Å and the next step promises under 0.03 eV, or once they are under 0.35 eV/Å and two steps have gained under 0.03 eV.", "check_against_measurements": {"summary": "This method failed its comparison with measurements on such contacts. Against published electron barriers of 28 contacts on ZnO and β-Ga₂O₃, it was 0.57 eV off (root mean square), and 0.28 eV too low on average. The difference between two contacts was 0.75 eV off, which is worse than the 0.25 eV of predicting none, as it makes barriers vary with the metal far more than measured ones do. Compounds and interface energies are unchecked. That comparison came before the search was made to favour stoichiometric faces, and a rerun of most of its cases was still worse than predicting none. The calculated gaps of ZnO and β-Ga₂O₃ are only 2.50 and 4.19 eV, against a measured 3.35 (as quoted in Allen's thesis, University of Canterbury, 2008) and 4.88 (as quoted by Mock et al., Physical Review B 96, 245205, 2017), so hole barriers are probably too low. So these values are this method's, and aren't known to be a real contact's.", "properties": {}}, "known_limit": "Where our DFT code holds a lanthanide's 4f shell in the core, it uses pslibrary's PAW files with an added f projector. That projector was set by agreement with VASP, so a repeat in VASP isn't wholly independent.", "notes": ["the 4f electrons of Er are held in the core, as for a trivalent atom", "every interface is clean and at 0 K; the search lets the outer 3 to 4 Å of each crystal mix, which for a reactive metal can take up most or all of the contact, as that may be only 11 Å thick", "the search is short and can miss the lowest arrangement, and the barriers have no image lowering or band bending", "the k-mesh is shifted to leave out the zone's centre, so states at a band's very edge aren't sampled; a negative barrier means that the Fermi level lies in the band, and its size is rough", "VASP supplied the band edges' small steps from the k-mesh to the true extrema, and the spin–orbit shift", "the learned potential was given Y in place of Er", "in choosing the cells, any more or less O than a stoichiometric face has was priced at whichever end of the semiconductor's range of chemical potentials favours it least"], "caution": "Some of these results are doubtful; see the notes after them.", "electron_barrier_eV": 0.05, "hole_barrier_eV": 4.58, "hse06_band_gap_eV": 4.62, "interface_energy_J_per_m2": -5.84, "interface_energy_with_no_reservoir_J_per_m2": -2.26, "values_are": "means over the cells", "cells_without_a_result": 0, "barrier_standard_error_eV": 0.53, "barrier_standard_error_is": "from the difference between a cell's two interfaces", "chemical_potentials_against_the_elements_eV": {"Ga": -2.59, "O": -1.72, "Er": -0.9, "Si": -0.9}, "cells": [{"contact_face": "(010)", "contact_strains_percent": [2.3, -1.5], "area_angstrom2": 64.5, "formula": "Er25Ga60O102Si16", "electron_barrier_eV": 0.05, "hole_barrier_eV": 4.58, "interface_energy_J_per_m2": -5.84, "rough_electron_barriers_at_the_semiconductors_upper_and_lower_faces_from_the_field_in_its_middle_eV": [-0.48, 0.58], "k_mesh": [4, 4, 1], "largest_force_eV_per_angstrom": 0.122, "relaxation_settled": true, "thickest_mixed_layer_angstrom": 2.0, "contact_atoms": 41, "contact_atoms_over_3.6_angstrom_from_the_semiconductors": 16, "structure_from_the_learned_potential": {"lattice_angstrom": [[0.0, 8.633, 0.0], [-7.476, -4.317, 0.0], [-3.092, -5.311, 39.648]], "species": ["Si", "Si", "Si", "Si", "Er", "Er", "Er", "Er", "O", "O", "O", "O", "O", "O", "O", "Er", "Er", "Er", "Er", "Er", "O", "O", "O", "Ga", "Ga", "Ga", "Ga", "Ga", "Ga", "O", "O", "O", "O", "O", "O", "O", "O", "O", "Ga", "Ga", "Ga", "Ga", "Ga", "Ga", "O", "O", "O", "O", "O", "O", "O", "O", "O", "Ga", "Ga", "Ga", "Ga", "Ga", "Ga", "O", "O", "O", "O", "O", "O", "O", "O", "O", "Ga", "Ga", "Ga", "Ga", "Ga", "Ga", "O", "O", "O", "O", "O", "O", "O", "O", "O", "Ga", "Ga", "Ga", "Ga", "Ga", "Ga", "O", "O", "O", "O", "O", "O", "O", "O", "O", "Ga", "Ga", "Ga", "Ga", "Ga", "Ga", "O", "O", "O", "O", "O", "O", "O", "O", "O", "Ga", "Ga", "Ga", "Ga", "Ga", "Ga", "O", "O", "O", "O", "O", "O", "O", "O", "O", "Ga", "Ga", "Ga", "Ga", "Ga", "Ga", "O", "O", "O", "O", "O", "O", "O", "O", "O", "Ga", "Ga", "Ga", "Ga", "Ga", "Ga", "O", "O", "O", "O", "O", "O", "O", "O", "O", "Ga", "Ga", "Ga", "Ga", "Ga", "O", "O", "O", "Ga", "Er", "Er", "Er", "Er", "O", "O", "O", "O", "O", "O", "O", "O", "Er", "Er", "Er", "Er", "Si", "Si", "Si", "Si", "Si", "Si", "Si", "Si", "Er", "Er", "Er", "Er", "Er", "Er", "Er", "Er", "Si", "Si", "Si", "Si"], "cartesian_positions_angstrom": [[-2.536, -0.549, -16.535], [-4.59, 2.657, -16.501], [-0.662, 4.594, -16.475], [-6.342, -2.827, -16.432], [-7.362, 2.933, -15.561], [-1.934, 2.15, -15.444], [-5.192, -0.084, -15.335], [-3.311, 5.588, -15.206], [-1.516, 6.352, -14.078], [-2.962, 3.881, -13.862], [-4.584, -1.662, -13.753], [-3.534, 0.887, -13.712], [-0.91, 1.934, -13.537], [-6.206, 0.807, -13.542], [-6.808, 3.766, -13.502], [-4.765, 2.718, -13.411], [-6.35, -2.786, -13.155], [-1.741, -0.316, -13.141], [-0.843, 4.396, -13.095], [-4.82, -0.114, -11.942], [-6.826, -1.148, -11.528], [-2.781, -0.875, -11.368], [-4.525, 2.122, -11.251], [-2.534, 2.619, -10.958], [-0.25, 5.778, -10.478], [-4.839, 5.516, -10.468], [-7.402, -1.485, -9.738], [-2.546, -1.243, -9.582], [-4.992, 2.676, -9.498], [-3.384, 5.75, -9.124], [-5.743, 4.321, -9.115], [-0.791, 4.384, -9.079], [-0.887, 1.377, -9.123], [-0.782, 7.102, -9.07], [-5.646, -1.626, -9.051], [-6.068, 1.283, -9.052], [-3.211, 2.865, -9.042], [-3.414, 0.227, -8.97], [-7.466, -4.302, -8.153], [-2.464, 4.35, -8.097], [-5.014, -0.048, -8.04], [-2.487, 1.438, -7.704], [-7.465, 1.422, -7.545], [-4.983, -2.867, -7.535], [-6.692, 2.999, -6.833], [-1.521, -0.005, -6.83], [-1.727, 5.652, -6.802], [-4.012, 4.326, -6.804], [-1.735, 2.988, -6.803], [-4.244, 1.353, -6.794], [-6.518, -0.036, -6.766], [-6.715, -3.008, -6.798], [-4.21, -1.332, -6.75], [-0.031, 2.856, -5.895], [-2.476, -1.417, -5.891], [-4.973, 2.876, -5.893], [-4.987, 0.003, -5.254], [-7.472, -4.316, -5.313], [-2.494, 4.312, -5.28], [-3.238, -0.12, -4.525], [-0.766, 1.562, -4.535], [-3.472, 2.872, -4.522], [-5.732, 4.193, -4.544], [-3.249, 5.887, -4.529], [-5.967, -1.453, -4.525], [-0.753, 4.194, -4.532], [-5.756, 1.572, -4.524], [-0.967, 7.188, -4.546], [-2.492, 1.439, -3.657], [-4.984, -2.878, -3.657], [0.0, 5.755, -3.657], [0.0, 2.878, -3.064], [-2.492, -1.439, -3.064], [-4.984, 2.878, -3.064], [-6.72, 0.128, -2.24], [-1.736, 2.75, -2.24], [-6.498, -2.878, -2.24], [-1.736, 0.128, -2.24], [-4.228, -1.567, -2.24], [-1.513, 5.755, -2.24], [-4.228, 4.445, -2.24], [-6.72, 2.75, -2.24], [-4.005, 1.439, -2.24], [-4.984, 0.0, -1.417], [-7.476, -4.316, -1.417], [-2.492, 4.316, -1.417], [-2.492, 1.439, -0.823], [-4.984, 5.755, -0.823], [-7.476, 1.439, -0.823], [-0.757, 1.311, 0.0], [-5.741, -1.311, 0.0], [-0.979, 4.316, 0.0], [-3.249, 5.627, 0.0], [-0.757, 7.322, 0.0], [-3.471, 0.0, 0.0], [-5.741, 1.311, 0.0], [-3.249, 3.006, 0.0], [-5.963, 4.316, 0.0], [0.0, 2.878, 0.823], [-2.492, -1.439, 0.823], [-4.984, 2.878, 0.823], [-4.984, 0.0, 1.417], [-7.476, -4.316, 1.417], [-2.492, 4.316, 1.417], [-4.228, 1.567, 2.24], [-6.72, -0.128, 2.24], [-4.005, -1.439, 2.24], [-6.72, -2.75, 2.24], [-1.736, -0.128, 2.24], [-6.498, 2.878, 2.24], [-1.736, 5.884, 2.24], [-4.228, 4.188, 2.24], [-1.513, 2.878, 2.24], [-2.492, 1.439, 3.064], [-4.984, -2.878, 3.064], [0.0, 5.755, 3.064], [0.0, 2.878, 3.657], [-2.492, -1.439, 3.657], [-4.984, 2.878, 3.657], [-5.753, -1.573, 4.511], [-3.247, 0.126, 4.51], [-5.964, 1.447, 4.512], [-0.76, 7.077, 4.513], [-5.734, 4.444, 4.524], [-0.975, 1.448, 4.522], [-3.248, 2.748, 4.527], [-0.752, 4.439, 4.511], [-3.468, 5.752, 4.508], [-4.987, -0.01, 5.277], [-7.481, -4.306, 5.299], [-2.482, 4.322, 5.302], [-2.494, 1.412, 5.894], [-4.953, -2.879, 5.887], [-0.032, 5.787, 5.881], [-6.519, 0.048, 6.749], [-4.23, 1.33, 6.772], [-4.245, -1.337, 6.77], [-1.726, 5.623, 6.764], [-6.708, 3.014, 6.773], [-4.013, 4.286, 6.794], [-6.698, -3.008, 6.782], [-1.729, 2.975, 6.795], [-1.543, 0.016, 6.805], [-7.458, -1.422, 7.498], [-4.995, 2.87, 7.549], [-2.495, 7.165, 7.725], [-5.055, 0.066, 8.077], [-7.43, 4.331, 8.113], [-2.479, 4.251, 8.133], [-6.063, -1.368, 8.947], [-3.486, -0.252, 9.016], [-3.134, 5.758, 9.007], [-0.948, 7.354, 9.014], [-0.772, 4.239, 9.044], [-0.739, 1.533, 9.079], [-5.745, 1.644, 9.092], [-3.348, 2.765, 9.138], [-5.694, 4.293, 9.123], [-4.859, -2.675, 9.469], [-2.466, 1.122, 9.571], [-0.101, 5.884, 9.663], [-0.124, 2.901, 10.395], [-4.854, 2.993, 10.458], [-4.806, -2.044, 11.24], [-2.357, 0.453, 11.375], [-0.041, 5.948, 11.492], [-3.739, -0.704, 11.907], [-6.82, -0.006, 12.958], [-0.868, 7.479, 12.928], [-2.788, 2.109, 13.013], [-4.865, 5.269, 13.073], [-4.575, 0.548, 13.099], [-3.004, 6.736, 13.297], [-6.653, 4.24, 13.799], [-1.081, 3.241, 13.85], [-5.794, -1.697, 14.098], [-3.844, 3.675, 14.153], [-1.912, 0.518, 14.172], [-0.103, 5.908, 14.271], [-3.838, -0.594, 15.052], [-0.111, 1.592, 15.132], [-1.939, 4.735, 15.256], [-5.791, 2.764, 15.305], [-4.768, 5.387, 16.55], [-2.942, 2.087, 16.557], [-6.621, -0.028, 16.571], [-1.073, 7.515, 16.586], [-0.107, 5.899, 18.058], [-3.86, 3.738, 18.014], [-1.996, 0.5, 18.066], [-5.71, -1.652, 18.057], [-2.914, 6.43, 18.613], [-6.663, 4.29, 18.601], [-4.787, 1.042, 18.624], [-1.046, 3.194, 18.592], [-0.088, 5.901, 21.042], [-3.858, 3.751, 20.999], [-1.984, 0.472, 21.01], [-5.734, -1.628, 21.032], [-2.904, 6.387, 21.619], [-6.672, 4.318, 21.649], [-4.762, 1.029, 21.706], [-1.097, 3.218, 21.606]]}, "structure_relaxed_in_r2scan": {"lattice_angstrom": [[0.0, 8.633, 0.0], [-7.476, -4.317, 0.0], [-3.065, -5.34, 39.312]], "species": ["Si", "Si", "Si", "Si", "Er", "Er", "Er", "Er", "O", "O", "O", "O", "O", "O", "O", "Er", "Er", "Er", "Er", "Er", "O", "O", "O", "Ga", "Ga", "Ga", "Ga", "Ga", "Ga", "O", "O", "O", "O", "O", "O", "O", "O", "O", "Ga", "Ga", "Ga", "Ga", "Ga", "Ga", "O", "O", "O", "O", "O", "O", "O", "O", "O", "Ga", "Ga", "Ga", "Ga", "Ga", "Ga", "O", "O", "O", "O", "O", "O", "O", "O", "O", "Ga", "Ga", "Ga", "Ga", "Ga", "Ga", "O", "O", "O", "O", "O", "O", "O", "O", "O", "Ga", "Ga", "Ga", "Ga", "Ga", "Ga", "O", "O", "O", "O", "O", "O", "O", "O", "O", "Ga", "Ga", "Ga", "Ga", "Ga", "Ga", "O", "O", "O", "O", "O", "O", "O", "O", "O", "Ga", "Ga", "Ga", "Ga", "Ga", "Ga", "O", "O", "O", "O", "O", "O", "O", "O", "O", "Ga", "Ga", "Ga", "Ga", "Ga", "Ga", "O", "O", "O", "O", "O", "O", "O", "O", "O", "Ga", "Ga", "Ga", "Ga", "Ga", "Ga", "O", "O", "O", "O", "O", "O", "O", "O", "O", "Ga", "Ga", "Ga", "Ga", "Ga", "O", "O", "O", "Ga", "Er", "Er", "Er", "Er", "O", "O", "O", "O", "O", "O", "O", "O", "Er", "Er", "Er", "Er", "Si", "Si", "Si", "Si", "Si", "Si", "Si", "Si", "Er", "Er", "Er", "Er", "Er", "Er", "Er", "Er", "Si", "Si", "Si", "Si"], "cartesian_positions_angstrom": [[-2.564, -0.543, -16.344], [-4.653, 2.649, -16.355], [-0.705, 4.594, -16.334], [-6.347, -2.834, -16.276], [-7.432, 2.855, -15.267], [-1.986, 2.189, -15.282], [-5.242, -0.062, -15.178], [-3.381, 5.611, -15.027], [-1.607, 6.347, -13.849], [-2.918, 3.81, -13.872], [-4.694, -1.619, -13.681], [-3.628, 0.879, -13.498], [-0.975, 1.796, -13.471], [-6.274, 0.87, -13.483], [-6.903, 3.731, -13.316], [-4.8, 2.77, -13.238], [-6.407, -2.829, -13.118], [-1.831, -0.271, -12.962], [-0.902, 4.398, -12.986], [-4.937, -0.106, -11.885], [-6.852, -1.225, -11.499], [-3.023, -1.174, -11.325], [-4.597, 2.098, -11.173], [-2.493, 2.345, -10.898], [-0.309, 5.771, -10.437], [-3.572, 5.191, -11.418], [-7.35, -1.491, -9.683], [-2.643, -1.305, -9.513], [-5.035, 2.835, -9.507], [-3.398, 5.718, -9.01], [-5.824, 4.384, -8.989], [-0.742, 4.399, -8.991], [-0.887, 1.449, -8.977], [-0.842, 7.121, -9.049], [-5.662, -1.47, -8.961], [-6.031, 1.406, -8.895], [-3.233, 2.859, -8.99], [-3.376, 0.23, -8.909], [-7.487, -4.304, -8.116], [-2.459, 4.352, -8.091], [-5.009, 0.016, -7.998], [-2.478, 1.464, -7.689], [-7.456, 1.426, -7.522], [-4.986, -2.883, -7.764], [-6.735, 3.001, -6.714], [-1.528, 0.008, -6.759], [-1.708, 5.647, -6.731], [-4.008, 4.344, -6.747], [-1.732, 3.004, -6.733], [-4.214, 1.354, -6.701], [-6.514, 0.006, -6.657], [-6.684, -3.008, -6.731], [-4.232, -1.333, -6.708], [0.002, 2.843, -5.903], [-2.506, -1.422, -5.901], [-4.97, 2.91, -5.899], [-4.986, 0.003, -5.263], [-7.472, -4.316, -5.316], [-2.493, 4.316, -5.299], [-3.248, -0.126, -4.469], [-0.756, 1.561, -4.482], [-3.468, 2.887, -4.469], [-5.739, 4.187, -4.479], [-3.241, 5.884, -4.474], [-5.967, -1.439, -4.457], [-0.762, 4.186, -4.473], [-5.738, 1.573, -4.46], [-0.981, 7.201, -4.484], [-2.492, 1.439, -3.657], [-4.984, -2.878, -3.657], [0.0, 5.755, -3.657], [0.0, 2.878, -3.064], [-2.492, -1.439, -3.064], [-4.984, 2.878, -3.064], [-6.72, 0.128, -2.24], [-1.736, 2.75, -2.24], [-6.498, -2.878, -2.24], [-1.736, 0.128, -2.24], [-4.228, -1.567, -2.24], [-1.513, 5.755, -2.24], [-4.228, 4.445, -2.24], [-6.72, 2.75, -2.24], [-4.005, 1.439, -2.24], [-4.984, 0.0, -1.417], [-7.476, -4.316, -1.417], [-2.492, 4.316, -1.417], [-2.492, 1.439, -0.823], [-4.984, 5.755, -0.823], [-7.476, 1.439, -0.823], [-0.757, 1.311, 0.0], [-5.741, -1.311, 0.0], [-0.979, 4.316, 0.0], [-3.249, 5.627, 0.0], [-0.757, 7.322, 0.0], [-3.471, 0.0, 0.0], [-5.741, 1.311, 0.0], [-3.249, 3.006, 0.0], [-5.963, 4.316, 0.0], [0.0, 2.878, 0.823], [-2.492, -1.439, 0.823], [-4.984, 2.878, 0.823], [-4.984, 0.0, 1.417], [-7.476, -4.316, 1.417], [-2.492, 4.316, 1.417], [-4.228, 1.567, 2.24], [-6.72, -0.128, 2.24], [-4.005, -1.439, 2.24], [-6.72, -2.75, 2.24], [-1.736, -0.128, 2.24], [-6.498, 2.878, 2.24], [-1.736, 5.884, 2.24], [-4.228, 4.188, 2.24], [-1.513, 2.878, 2.24], [-2.492, 1.439, 3.064], [-4.984, -2.878, 3.064], [0.0, 5.755, 3.064], [0.0, 2.878, 3.657], [-2.492, -1.439, 3.657], [-4.984, 2.878, 3.657], [-5.749, -1.568, 4.486], [-3.248, 0.131, 4.483], [-5.965, 1.439, 4.487], [-0.753, 7.073, 4.488], [-5.742, 4.448, 4.496], [-0.977, 1.445, 4.495], [-3.242, 2.751, 4.496], [-0.755, 4.443, 4.486], [-3.472, 5.75, 4.479], [-4.982, -0.011, 5.29], [-7.484, -4.308, 5.307], [-2.483, 4.326, 5.301], [-2.497, 1.417, 5.901], [-4.96, -2.878, 5.891], [-0.019, 5.787, 5.892], [-6.519, 0.034, 6.732], [-4.25, 1.334, 6.721], [-4.24, -1.322, 6.719], [-1.73, 5.627, 6.724], [-6.687, 3.019, 6.741], [-4.012, 4.283, 6.733], [-6.705, -3.003, 6.753], [-1.722, 2.985, 6.756], [-1.522, 0.006, 6.746], [-7.463, -1.427, 7.53], [-4.977, 2.876, 7.574], [-2.492, 7.18, 7.719], [-5.048, 0.066, 8.085], [-7.435, 4.327, 8.116], [-2.482, 4.261, 8.115], [-6.031, -1.379, 8.931], [-3.417, -0.186, 8.918], [-3.173, 5.777, 8.929], [-0.934, 7.306, 8.955], [-0.782, 4.226, 9.018], [-0.752, 1.532, 9.041], [-5.759, 1.617, 9.077], [-3.404, 2.794, 9.036], [-5.704, 4.273, 9.074], [-4.87, -2.71, 9.513], [-2.486, 1.179, 9.663], [-0.108, 5.862, 9.694], [-0.121, 2.893, 10.41], [-4.869, 2.961, 10.466], [-4.784, -2.153, 11.266], [-2.407, 0.444, 11.406], [-0.078, 5.917, 11.504], [-3.78, -0.741, 11.964], [-6.849, -0.018, 13.034], [-0.898, 7.436, 12.989], [-2.83, 2.033, 13.106], [-4.886, 5.266, 13.147], [-4.607, 0.517, 13.163], [-3.037, 6.708, 13.34], [-6.669, 4.202, 13.766], [-1.114, 3.206, 13.805], [-5.863, -1.718, 14.049], [-3.869, 3.644, 14.092], [-1.895, 0.456, 14.149], [-0.139, 5.885, 14.248], [-3.865, -0.632, 15.075], [-0.13, 1.554, 15.089], [-1.984, 4.672, 15.228], [-5.806, 2.747, 15.264], [-4.794, 5.354, 16.48], [-2.975, 2.047, 16.49], [-6.649, -0.055, 16.515], [-1.091, 7.474, 16.539], [-0.124, 5.862, 18.022], [-3.883, 3.705, 17.951], [-2.022, 0.466, 18.004], [-5.727, -1.68, 17.997], [-2.93, 6.389, 18.505], [-6.692, 4.266, 18.503], [-4.809, 1.004, 18.534], [-1.067, 3.152, 18.481], [-0.112, 5.864, 20.94], [-3.863, 3.72, 20.892], [-2.02, 0.452, 20.904], [-5.761, -1.668, 20.921], [-2.94, 6.354, 21.403], [-6.697, 4.281, 21.472], [-4.797, 0.999, 21.53], [-1.111, 3.178, 21.375]]}}], "notes_on_the_results": {"notes": ["in cell 1 one or more of the contact's atoms have at least four O neighbours, as in their oxide, which the mixed layer's thickness can miss; the barrier is that of this reacted interface", "in cell 1 the two interfaces together hold much more O than the semiconductor's formula gives, as the search could add and remove atoms; a real contact with less O to draw on could have another barrier", "at electron barriers under 0.27 eV the Fermi level is inside r²SCAN's own conduction band, whose electrons may hold the barrier up", "in its cell the two crystals have mixed, so the interface isn't abrupt: the barrier there is that of the mixed layer found, and not of the contact's own crystal and face, and the interface energy includes the heat of that reaction, as far as this thin cell and short search let it go", "the search could add or remove atoms at the chemical potentials given, as if from a reservoir, and the interface energy includes what that gained; had the two crystals been their only source, with pure elements left over, the same cells would give −2.26 J/m², or less if those elements reacted in turn"]}, "run_times": ["structure search with the learned potential PET-MAD (203 atoms): 1,037 s on 16 vCPUs (AMD EPYC).", "r²SCAN relaxation in our DFT code (203 atoms): 777 s on 16 vCPUs (AMD EPYC).", "r²SCAN single point in our DFT code (203 atoms): 2,573 s on 16 vCPUs (Intel Xeon)."]}